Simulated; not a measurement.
{"formula": "CsMgAuS2", "space_group": "Cmme", "property": "orbital make-up of the electronic states", "method": {"name": "r²SCAN+rVV10, with Löwdin's projections of the states", "program": "our DFT code", "known_error": "In our tests on 61 crystals, our DFT code and VASP agreed within 0.05 eV on a centre and 1 point on a share nine times in ten, but another choice of orbitals often changes a share by 10 to 60% of itself, and typically moves a centre by 0.1 eV, or by 0.3 for an early metal's d and 0.7 for a metal's p."}, "notes": ["Our DFT code projects the states on free atoms' orbitals, made orthogonal by Löwdin's method, and our own script averages over energy, so counts and shares are approximate.", "A shell's centre is the mean energy of the middle 80% of its filled states, over all its element's atoms, and its marks are the means around their 10% and 90% points. Its count includes its share of the bonds, so a formally empty shell has one too.", "Energies are from the valence-band top, and states are counted down to −12 eV, or −17 for Cs 5p and S 3p. A shell may have gaps between its marks, so its centre is a mean and needn't be a level. Weight in a distant band can pull a mark far out, and the centre too.", "The shares of the highest filled and the lowest empty state are means over any states that are degenerate with them. Those within 0.3 eV can differ, since a flatter band nearby can outweigh that state.", "The empty d shell of Cs isn't projected on, so the other atoms' shares take in part of that weight.", "These states are calculated without spin–orbit coupling, which would split Au 5d and Cs 5p.", "The remaining notes are on the crystal's structure and ground state.", "The gap in r²SCAN+rVV10 is typically 20 to 30% too narrow, by our tests.", "With spin–orbit coupling a gap in r²SCAN+rVV10 is usually too narrow, so it needn't be nearer the real one than the gap without."], "caution": "Some of these results are doubtful; see the notes after them.", "structure": {"cell": {"a": 6.327, "b": 14.029, "c": 5.972}, "sites": [["Cs", "4g", 0, 0.25, 0.2798], ["Mg", "4a", 0.25, 0, 0], ["Au", "4d", 0, 0, 0.5], ["S", "8m", 0, 0.1058, 0.8004]], "relaxed_in": "r²SCAN+rVV10", "starting_structure": "a calculated one, made by putting other elements into a structure from the Materials Project or the Crystallography Open Database and relaxing it with the learned potential PET-OMat"}, "values": {"filled_shells": {"Cs 5p": {"electrons_per_atom": 6.0, "centre_eV": -8.34, "lower_mark_eV": -8.6, "upper_mark_eV": -8.0}, "Au 5d": {"electrons_per_atom": 9.6, "centre_eV": -3.2, "lower_mark_eV": -4.7, "upper_mark_eV": -1.2}, "S 3p": {"electrons_per_atom": 5.2, "centre_eV": -2.38, "lower_mark_eV": -4.8, "upper_mark_eV": -0.8}}, "shares_within_0.3_eV_of_the_valence_band_top_percent": {"Au 5d": 50, "S 3p": 27, "the rest": 23}, "shares_within_0.3_eV_of_the_conduction_band_bottom_percent": {"S 3p": 4, "the rest": 96}, "shares_of_the_highest_filled_state_percent": {"Au 5d": 51, "S 3p": 25, "the rest": 24}, "shares_of_the_lowest_empty_state_percent": {"S 3p": 3, "the rest": 97}}, "ground_state": {"method": "r²SCAN+rVV10", "program": "our DFT code", "energy_above_hull_meV_per_atom": 0, "magnetic_order": "none"}, "notes_on_the_results": {"notes": ["The highest energy at which Cs 5p holds most of the states is −7.99 eV, and the next band begins 2.65 eV above that.", "The rest of the states lies in shells that aren't named, such as most elements' outer s, or in no orbital, as between the atoms. At the conduction-band bottom it is so large that the named shells are a poor description. Most metals' empty p shells aren't projected on, so their neighbours' counts and shares take in part of that weight."]}, "run_times": {"this_property": ["Our DFT code, r²SCAN+rVV10 single point with density of states (10 atoms, 5×5×5 k-mesh, 10×10×10 k-mesh for the density of states): 21 s on 16 vCPUs (AMD EPYC)."]}}